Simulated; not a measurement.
{"formula": "Y2VO4(PO4)", "space_group": "I-4m2", "property": "phonon spectrum", "method": {"name": "harmonic phonons by finite displacements in r²SCAN", "program": "The DFT code for the forces and phonopy 4.13 for the dynamical matrices, with our own scripts for the force constants, their interpolation and the sums", "known_error": "In our tests of r²SCAN on insulators without moments, the highest optical frequency at Γ, without any longitudinal shift, was typically 1.3% from the measured one (91 crystals) and the entropy at 298 K 1.2% (62), with nine in ten within about 6 and 4%, but one soft polar mode was 30% too low. Those tests had phonopy's usual interpolation, and not this one, which hasn't been tested against measurement. It's least sure for the softest sound waves, which it can make too stiff or too soft, and so for the displacements, above all in layers, chains or molecules."}, "notes": ["The force constants are from frozen waves at 4 distinct wavevectors, on a superlattice that is at least 11 Å across.", "The LO–TO splitting is from Born charges and ε∞ found by perturbation theory with r²SCAN.", "The optical frequencies at Γ are without the shift of the longitudinal modes.", "The sums over the modes are given whether or not the crystal survives to each temperature, and leave out anharmonicity and thermal expansion.", "An instability between the calculated wavevectors could be missed, as could a weak one to a uniform strain.", "The Debye temperature is that of a Debye spectrum with the same mean frequency, and can lie far from the usual one, which rests on the sound waves.", "Wavevectors q are in the reciprocal axes of the conventional cell.", "The remaining notes are on the crystal's structure and ground state.", "In our tests on thirteen oxides of pentavalent V, the gap in r²SCAN was from 13% narrower than the measured one to 30% wider, and more often wider."], "structure": {"cell": {"a": 7.03, "c": 6.154}, "sites": [["Y", "2a", 0, 0, 0], ["Y", "2c", 0, 0.5, 0.25], ["V", "2b", 0, 0, 0.5], ["P", "2d", 0, 0.5, 0.75], ["O", "8i", 0.1846, 0, 0.6786], ["O", "8i", 0.3275, 0, 0.0938]], "relaxed_in": "r²SCAN", "starting_structure": "a calculated one, made by putting other elements into a structure from the Materials Project or the Crystallography Open Database and relaxing it with the learned potential PET-OMat"}, "values": {"has_imaginary_modes": false, "highest_frequency_cm-1": 1104, "optical_frequencies_at_gamma_cm-1": [98, 145, 145, 166, 184, 184, 204, 204, 205, 251, 251, 257, 287, 293, 322, 322, 343, 343, 388, 431, 495, 508, 542, 542, 620, 835, 835, 848, 927, 963, 986, 986, 1030], "highest_longitudinal_frequency_at_gamma_cm-1": 1104, "frequencies_at_zone_boundary_cm-1": {"q = (0, 0, 1)": [65, 65, 128, 134, 166, 166, 185, 190, 190, 200, 201, 201, 255, 255, 261, 287, 290, 311, 311, 339, 339, 359, 455, 484, 511, 542, 542, 625, 836, 836, 921, 928, 959, 993, 993, 1073], "q = (1/2, 0, 1/2)": [90, 121, 130, 130, 151, 159, 170, 180, 208, 211, 217, 238, 262, 263, 272, 282, 297, 307, 318, 343, 351, 370, 433, 476, 515, 537, 546, 635, 838, 846, 886, 924, 959, 986, 1004, 1087], "q = (1/2, 1/2, 0)": [101, 114, 136, 140, 165, 175, 178, 180, 188, 189, 197, 226, 251, 256, 261, 290, 292, 293, 308, 351, 353, 369, 458, 486, 494, 546, 547, 621, 840, 850, 918, 934, 959, 979, 1035, 1055]}, "dispersion_cm-1": {"(ζ, 0, 0)": {"ζ = 0": [0, 0, 0, 98, 145, 146, 166, 184, 184, 204, 205, 251, 251, 257, 261, 287, 293, 322, 333, 343, 361, 388, 431, 495, 508, 542, 547, 620, 835, 848, 902, 927, 963, 986, 1030, 1057], "ζ = 1/2*": [47, 86, 139, 140, 151, 161, 167, 181, 192, 195, 204, 236, 250, 252, 258, 292, 295, 296, 316, 343, 353, 372, 449, 496, 499, 543, 544, 624, 836, 849, 911, 926, 959, 991, 1023, 1059], "ζ = 1": [65, 65, 128, 134, 166, 166, 185, 190, 190, 200, 201, 201, 255, 255, 261, 287, 290, 311, 311, 339, 339, 359, 455, 484, 511, 542, 542, 625, 836, 836, 921, 928, 959, 993, 993, 1073]}, "(ζ, ζ, 0)": {"ζ = 0": [0, 0, 0, 98, 145, 146, 166, 184, 184, 204, 205, 251, 251, 257, 261, 287, 293, 322, 333, 343, 361, 388, 431, 495, 508, 542, 547, 620, 835, 848, 902, 927, 963, 986, 1030, 1057], "ζ = 1/4*": [61, 80, 100, 120, 140, 163, 166, 187, 189, 200, 203, 245, 251, 254, 255, 290, 297, 310, 318, 348, 354, 379, 444, 490, 502, 544, 547, 621, 837, 849, 910, 930, 960, 982, 1033, 1056], "ζ = 1/2": [101, 114, 136, 140, 165, 175, 178, 180, 188, 189, 197, 226, 251, 256, 261, 290, 292, 293, 308, 351, 353, 369, 458, 486, 494, 546, 547, 621, 840, 850, 918, 934, 959, 979, 1035, 1055]}, "(0, 0, ζ)": {"ζ = 0": [0, 0, 0, 98, 145, 145, 166, 184, 184, 204, 204, 205, 251, 251, 285, 287, 322, 322, 343, 343, 388, 393, 431, 501, 508, 542, 542, 627, 835, 835, 914, 927, 963, 986, 986, 1104], "ζ = 1/2*": [93, 93, 118, 118, 128, 158, 158, 189, 215, 216, 222, 222, 252, 274, 274, 290, 303, 319, 319, 341, 341, 373, 432, 476, 521, 536, 536, 639, 840, 840, 893, 930, 962, 986, 986, 1095], "ζ = 1": [65, 65, 128, 134, 166, 166, 185, 190, 190, 200, 201, 201, 255, 255, 261, 287, 290, 311, 311, 339, 339, 359, 455, 484, 511, 542, 542, 625, 836, 836, 921, 928, 959, 993, 993, 1073]}}, "density_of_states": {"bin_width_cm-1": 100, "percent_of_modes": [3, 22, 21, 14, 6, 8, 3, 0, 7, 10, 5, 0]}, "mean_frequency_cm-1": 436, "mean_frequency_by_element_cm-1": {"Y": 190, "V": 439, "P": 636, "O": 472}, "debye_temperature_of_the_mean_frequency_K": 837, "widest_gap_cm-1": 196, "branch_groups": [{"branches": 22, "range_cm-1": [0, 393], "kinetic_energy_percent": {"O": 60, "Y": 27}}, {"branches": 1, "range_cm-1": [431, 458], "kinetic_energy_percent": {"O": 97}}, {"branches": 2, "range_cm-1": [476, 521], "kinetic_energy_percent": {"O": 86}}, {"branches": 2, "range_cm-1": [536, 553], "kinetic_energy_percent": {"O": 78, "P": 20}}, {"branches": 1, "range_cm-1": [620, 639], "kinetic_energy_percent": {"O": 71, "P": 27}}, {"branches": 2, "range_cm-1": [835, 851], "kinetic_energy_percent": {"O": 68, "V": 31}}, {"branches": 2, "range_cm-1": [886, 934], "kinetic_energy_percent": {"O": 85, "V": 12}}, {"branches": 1, "range_cm-1": [957, 963], "kinetic_energy_percent": {"O": 99}}, {"branches": 3, "range_cm-1": [979, 1104], "kinetic_energy_percent": {"O": 59, "P": 40}}], "zero_point_energy_meV_per_atom": 81.1, "vibrational_free_energy_meV_per_atom": {"50 K": 81, "100 K": 80, "200 K": 72, "298 K": 57, "600 K": -21, "1000 K": -177}, "vibrational_entropy_J_per_K_mol_atoms": {"50 K": 0.8, "100 K": 3.9, "200 K": 11.2, "298 K": 17.5, "600 K": 31.5, "1000 K": 43.2}, "isochoric_heat_capacity_J_per_K_mol_atoms": {"50 K": 2.2, "100 K": 7.3, "200 K": 13.8, "298 K": 17.4, "600 K": 22.2, "1000 K": 23.8}, "isochoric_specific_heat_at_298_K_J_per_g_K": 0.539, "mean_on_site_force_constant_N_per_m": {"Y": 228, "V": 846, "P": 972, "O": 291}, "rms_displacement_along_one_axis_at_298_K_Å": {"Y": 0.066, "V": 0.063, "P": 0.064, "O": 0.089}, "rms_displacement_along_one_axis_at_0_K_Å": {"Y": 0.035, "V": 0.036, "P": 0.039, "O": 0.058}, "rms_displacement_by_axis_at_298_K_Å": {"Y": {"c": 0.059, "perpendicular to c": 0.07}, "V": {"c": 0.052, "perpendicular to c": 0.068}, "P": {"c": 0.055, "perpendicular to c": 0.068}, "O": {"c": 0.077, "perpendicular to c": 0.095}}}, "ground_state": {"method": "r²SCAN", "program": "dft", "energy_above_hull_meV_per_atom": 6, "magnetic_order": "none"}, "notes_on_the_results": {"notes": ["For the interpolation, each force constant, apart from the dipoles' part, which is summed by Ewald's method, is shared among its pair's periodic images, with weights that fall as the seventh power of their distance, and the shares are then adjusted to meet Born and Huang's conditions of rotational invariance and zero stress. That leaves the modes at the superlattice's own wavevectors as they were calculated.", "The zone's boundary is listed only where a wave doubles the cell. The softest mode there has 54% of its kinetic energy on Y, 26% on O and 14% on V, and moves the atoms mostly perpendicular to c.", "The dispersion's lines are in the reciprocal axes of the conventional cell, and run from Γ up to the wave that doubles the primitive cell. A point with * is interpolated, which is least sure for the lowest branches, and can make a real mode imaginary, or an imaginary one real. At ζ = 0 the longitudinal modes have their shift for that direction."]}, "run_times": {"this_property": ["r²SCAN single point, 17 runs (12 atoms, 128 k-points): 16 to 26 s each on 4 vCPUs (AMD EPYC), summing to 6.2 min.", "r²SCAN single point, 38 runs (24 atoms, 64 k-points): 11 to 17 s each on 16 vCPUs (AMD EPYC), summing to 8.4 min.", "r²SCAN DFPT permittivity and Born charges with their ground state (12 atoms, 4×4×4 k-mesh, further k-points of its own for the field's response): 16 s on 4 vCPUs (AMD EPYC).", "phonopy, phonon spectrum and thermal properties from given force constants (12 atoms): 4 s on 4 vCPUs (Intel Xeon).", "phonopy, phonon spectrum and thermal properties from given force constants (12 atoms): 14 s on 1 vCPU (Intel Xeon).", "phonopy, phonon density of states from given force constants (12 atoms): 4 s on 1 vCPU (Intel Xeon).", "phonopy, phonon dispersion from given force constants (12 atoms): 1 s on 1 vCPU (Intel Xeon).", "Together these used 2.7 vCPU-hours."]}}